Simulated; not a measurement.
{"formula": "K2Li(SCN)3", "space_group": "Pna2_1", "property": "band gap", "method": {"name": "HSE06, without phonons or spin–orbit coupling, but for the values that name the coupling", "program": "dft", "known_error": "In our tests on crystals other than halides to which it gave 4 to 6 eV, HSE06 missed 14 measured band gaps by 0.4 eV on average, nearly always too narrow, and 28 edges of absorption by as much, either way."}, "notes": ["HSE06's band edges were sought on its k-mesh, at points where the ground state's bands lie at or near their edges, and where its own levels pointed to a narrower gap. So a place that symmetry doesn't fix is usually taken from those bands, and is only rough.", "Coordinates of k are in the reciprocal axes of the conventional cell."], "structure": {"cell": {"a": 12.091, "b": 9.506, "c": 8.515}, "sites": [["K", "4a", 0.1713, 0.118, 0], ["K", "4a", 0.1764, 0.1341, 0.4999], ["Li", "4a", 0.0853, 0.4655, 0.6466], ["C", "4a", 0.042, 0.7695, 0.2571], ["C", "4a", 0.1142, 0.7498, 0.7473], ["C", "4a", 0.1325, 0.4347, 0.2934], ["N", "4a", 0.0486, 0.2755, 0.7457], ["N", "4a", 0.1437, 0.4319, 0.4306], ["N", "4a", 0.161, 0.6413, 0.7407], ["S", "4a", 0.0478, 0.8988, 0.7554], ["S", "4a", 0.1155, 0.4388, 0.1038], ["S", "4a", 0.1667, 0.8319, 0.272]], "relaxed_in": "r²SCAN", "starting_structure": "a calculated one from the Materials Project"}, "values": {"band_gap_eV": 5.67, "gap_type": "indirect", "valence_top_at": "zone-boundary point k = (0.5, 0, 0)", "conduction_bottom_at": "near k = (0, 0.39, 0)", "least_direct_gap_eV": 5.71, "least_direct_gap_at": "near k = (0, 0.39, 0)", "band_gap_with_spin_orbit_eV": 5.66}, "ground_state": {"method": "r²SCAN", "program": "dft", "energy_above_hull_meV_per_atom": 59, "band_gap_eV": 4.89, "magnetic_order": "none"}, "notes_on_the_results": {"notes": ["The gap with spin–orbit coupling is HSE06's, less the 0.01 eV that the coupling takes from the gap in r²SCAN on this structure."]}, "run_times": {"this_property": ["HSE06 single point with band energies (48 atoms, 8 k-points, bands at 5 k-points): 43 s on 32 vCPUs (AMD EPYC).", "r²SCAN+SOC single point with band energies (48 atoms, 12 k-points, with a search for the band edges over many further k-points): 4.1 min on 16 vCPUs (AMD EPYC).", "Together these used 89 vCPU-minutes.", "Of these, the runs added for a study of the band edges with spin–orbit coupling (methods run: r²SCAN+SOC) used 66 vCPU-minutes.", "A calculation may also rest on runs that weren't added for it."]}}